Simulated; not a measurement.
{"formula": "YFeRh4Ga2", "space_group": "P4/mmm", "property": "electric field gradients and quadrupole couplings", "method": {"name": "r²SCAN", "program": "dft", "known_error": "In our tests on 74 crystals, none a known magnet or with a U, 83 quadrupole couplings lay typically 10% from the measured ones, but small ones can be far off, and in four salts with nearly degenerate d orbitals Fe's Mössbauer splittings were mostly 1.6 to 3 times too large."}, "notes": ["The gradients are for atoms at rest. Vzz is the tensor's principal value of largest size. A coupling is the size of eQVzz/h, for the isotope's tabulated quadrupole moment Q (Stone, IAEA, INDC(NDS)-0833, 2021). A site's number counts its element's sites in the structure's order.", "The gradients are those of the magnetic state, whose order, uneven filling of the orbitals or slight distortion can give a site a gradient or an asymmetry that the structure's symmetry forbids. Where it makes a site's atoms differ, the largest is given. An NQR line leaves out the hyperfine field of that order, which would split it.", "The remaining notes are on the crystal's structure and ground state.", "r²SCAN puts the magnetic metals Cr, Fe and Co too low in energy beside many of their compounds, so one that has been made can seem unstable, most of all where that element is among its competing phases.", "r²SCAN can give a metal moments that are too large, or that the real one lacks, and can choose the wrong order."], "caution": "Some of these results are doubtful; see the notes after them.", "values": {"sites": {"Y": {"Vzz_1e21_V_per_m2": 1.88, "asymmetry": 0.0}, "Fe": {"Vzz_1e21_V_per_m2": 0.08, "asymmetry": 0.0}, "Rh": {"Vzz_1e21_V_per_m2": -2.53, "asymmetry": 0.69}, "Ga1": {"Vzz_1e21_V_per_m2": -1.63, "asymmetry": 0.0, "Vzz_axis": "along c", "isotope": "69Ga", "quadrupole_coupling_size_MHz": 6.74, "highest_NQR_line_MHz": 3.37}, "Ga2": {"Vzz_1e21_V_per_m2": 1.11, "asymmetry": 0.0, "Vzz_axis": "along c", "isotope": "69Ga", "quadrupole_coupling_size_MHz": 4.59, "highest_NQR_line_MHz": 2.3}}}, "structure": {"cell": {"a": 4.295, "c": 6.468}, "sites": [["Y", "1a", 0, 0, 0], ["Fe", "1d", 0.5, 0.5, 0.5], ["Rh", "4i", 0, 0.5, 0.2749], ["Ga", "1b", 0, 0, 0.5], ["Ga", "1c", 0.5, 0.5, 0]], "relaxed_in": "r²SCAN", "starting_structure": "a calculated one from the Open Quantum Materials Database"}, "ground_state": {"method": "r²SCAN", "program": "dft", "energy_above_hull_meV_per_atom": 35, "magnetic_order": "ferromagnetic", "kind_of_order_is_decided_in_this_method": false}, "notes_on_the_results": {"notes": ["By Löwdin's projections, Ga1's p orbital along the axis of Vzz holds 0.78 electrons, and the two across it 0.79 each on average; Ga2's p orbital along the axis of Vzz holds 0.83 electrons, and the two across it 0.79 each on average. These counts move charge from anions to cations, so they compare only between sites with like neighbours, and to about 0.03 electron. In our tests an imbalance of under 0.2 electron followed the gradient poorly.", "At Y, Fe and Rh, a coarser mesh of k-points may change the gradient by up to a quarter, or by 0.04 × 10²¹ V/m² where it is small.", "The remaining notes are on the crystal's structure and ground state.", "The magnetic order is undecided, since the lowest states are too close to rank with confidence."]}, "run_times": {"this_property": ["r²SCAN single point with electric field gradients, 2 runs (8 atoms, spin-polarised): 29 s (1,536 k-points) and 57 s (3,388 k-points) on 16 vCPUs (AMD EPYC).", "r²SCAN single point (8 atoms, 784 k-points, spin-polarised): 91 s on 4 vCPUs (Intel Xeon).", "Together these used 29 vCPU-minutes."]}}